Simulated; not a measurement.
{"formula": "C10H2F4O2S", "space_group": "P-1", "property": "effective masses", "method": {"name": "r²SCAN+rVV10 without spin–orbit coupling or phonons, as the bare bands' conductivity masses, averaged over each edge's carriers at 300 K", "program": "The DFT code and BoltzTraP2 26.3.1"}, "notes": ["A carrier's mass is the harmonic mean over directions.", "The distance to the next band is the least at one k-point, among the states within 0.1 eV of the edge.", "Coordinates of k are in the reciprocal axes of the conventional cell.", "The remaining notes are on the crystal's structure and ground state.", "In a crystal of molecules, the gap in r²SCAN+rVV10 was typically 35 to 45% narrower than by G₀W₀ in our tests."], "caution": "Some of these results are doubtful; see the notes after them.", "values": {"electron_mass_mₑ": 1.1, "electron_masses_by_direction_mₑ": {"at 7° from [1−1−1]": 0.76, "at 27° from the normal to the bc plane": 0.95, "at 9° from [1−11]": 4.1}, "electron_density_of_states_mass_mₑ": 1.6, "effective_density_of_conduction_states_at_300_K_per_cm3": 4.8e+19, "conduction_bottom_at": "zone-boundary point k = (0, 0, 0.5)", "distance_to_the_next_conduction_band_eV": 0.48, "hole_mass_mₑ": 7.1, "hole_masses_by_direction_mₑ": {"at 11° from c": 4.0, "at 23° from the normal to the ac plane": 7.1, "at 4° from the normal to the bc plane": 33}, "hole_density_of_states_mass_mₑ": 7.5, "effective_density_of_valence_states_at_300_K_per_cm3": 5.2e+20, "valence_top_at": "zone-boundary point k = (0.5, −0.5, 0)", "distance_to_the_next_valence_band_eV": 0.09}, "structure": {"cell": {"a": 5.594, "b": 8.074, "c": 10.573, "alpha": 106.84, "beta": 99.61, "gamma": 103.73}, "sites": [["C", "2i", 0.0993, 0.3851, 0.0763], ["C", "2i", 0.1176, 0.5929, 0.2969], ["C", "2i", 0.1173, 0.3059, 0.5042], ["C", "2i", 0.1267, 0.5093, 0.7104], ["C", "2i", 0.132, 0.7956, 0.504], ["C", "2i", 0.1433, 0.7165, 0.9311], ["C", "2i", 0.2097, 0.2305, 0.3978], ["C", "2i", 0.2304, 0.9477, 0.6173], ["C", "2i", 0.2265, 0.5394, 0.1893], ["C", "2i", 0.2543, 0.6626, 0.8245], ["H", "2i", 0.3919, 0.2806, 0.3791], ["H", "2i", 0.4132, 0.0489, 0.6466], ["O", "2i", 0.2483, 0.4671, 0.6088], ["O", "2i", 0.2592, 0.7437, 0.4061], ["S", "2i", -0.013, 0.0343, 0.2866], ["F", "2i", 0.21, 0.3371, 0.9751], ["F", "2i", 0.2687, 0.8648, 0.039], ["F", "2i", 0.4579, 0.6388, 0.1937], ["F", "2i", 0.4872, 0.7613, 0.8311]], "relaxed_in": "r²SCAN+rVV10", "starting_structure": "a measured one from the Crystallography Open Database"}, "ground_state": {"method": "r²SCAN+rVV10", "program": "dft", "energy_above_hull_meV_per_atom": 395, "magnetic_order": "none"}, "notes_on_the_results": {"on_the_method": {"known_error": "We have no test on crystals of molecules or on bands as narrow as its holes', whose masses depend strongly on the functional, and whose real carriers often hop as small polarons."}}, "run_times": {"this_property": ["r²SCAN+rVV10 single point with band energies, 5 runs (38 atoms, 24 k-points): from 18 s (bands at 264 k-points) to 56 s (bands at 320 k-points) on 16 vCPUs, summing to 2.3 min.", "BoltzTraP2, band interpolation and Boltzmann transport (38 atoms, 3 bands, 602 irreducible k-points): 7 s on 4 vCPUs (AMD EPYC).", "Together these used 37 vCPU-minutes."]}}